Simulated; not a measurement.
{"formula": "Eu3Pd4As4", "space_group": "Pmmm", "property": "orbital make-up of the electronic states", "method": {"name": "r²SCAN, with Löwdin's projections of the states", "program": "our DFT code", "known_error": "In our tests on 61 crystals, our DFT code and VASP agreed within 0.05 eV on a centre and 1 point on a share nine times in ten, but another choice of orbitals often changes a share by 10 to 60% of itself, and typically moves a centre by 0.1 eV, or by 0.3 for an early metal's d and 0.7 for a metal's p."}, "notes": ["Our DFT code projects the states on free atoms' orbitals, made orthogonal by Löwdin's method, and our own script averages over energy, so counts and shares are approximate.", "A shell's centre is the mean energy of the middle 80% of its filled states, over all its element's atoms, and its marks are the means around their 10% and 90% points. Its count includes its share of the bonds, so a formally empty shell has one too.", "Energies are from the Fermi level, and states are counted down to −12 eV, or −17 for Eu 5d, As 4s and As 4p. A shell may have gaps between its marks, so its centre is a mean and needn't be a level. Weight in a distant band can pull a mark far out, and the centre too.", "Densities of states are of both spins, and are converged to about 5%, except beside narrow peaks and in dips. Those at the Fermi level are averaged over about 0.1 eV, so beside a steep edge they take in its tail.", "The rest of the states lies in shells that aren't named, such as most elements' outer s, or in no orbital, as between the atoms. Most metals' empty p shells aren't projected on, so their neighbours' counts and shares take in part of that weight.", "The d shell of Eu is wide enough to take in part of the neighbours' states, so its weight in the filled states and at the Fermi level can be too high.", "These states are calculated without spin–orbit coupling, which would split Eu 4f.", "The remaining notes are on the crystal's structure and ground state.", "r²SCAN puts Eu's filled 4f levels too high, which narrows the gap of a compound of divalent Eu or closes it, and its volume can be 5% too small.", "r²SCAN can choose the wrong magnetic order in a metal."], "values": {"filled_shells": {"Eu 5d": {"electrons_per_atom": 1.6, "centre_eV": null, "lower_mark_eV": null, "upper_mark_eV": -0.6}, "Eu 4f": {"electrons_per_atom": 6.8, "centre_eV": -0.27, "lower_mark_eV": -0.5, "upper_mark_eV": -0.2}, "Pd 4d": {"electrons_per_atom": 9.2, "centre_eV": -3.18, "lower_mark_eV": -4.9, "upper_mark_eV": -1.5}, "As 4s": {"electrons_per_atom": 1.5, "centre_eV": -11.47, "lower_mark_eV": -12.6, "upper_mark_eV": -6.8}, "As 4p": {"electrons_per_atom": 3.6, "centre_eV": -3.47, "lower_mark_eV": -5.7, "upper_mark_eV": -0.8}}, "states_at_the_fermi_level_per_eV_per_atom": 0.69, "mean_states_per_eV_per_atom_in_ranges_from_the_fermi_level": {"−1.5 to 0 eV": 1.72, "−0.3 to 0 eV": 4.52, "0 to 0.3 eV": 0.36, "0 to 1.5 eV": 0.34}, "shares_at_the_fermi_level_percent": {"Eu 4f": 62, "As 4p": 16, "Pd 4d": 11, "Eu 5d": 9, "As 4s": 1, "the rest": 2}, "states_at_the_fermi_level_per_eV_per_atom_of_its_element": {"Eu 5d": 0.22, "Eu 4f": 1.55, "Pd 4d": 0.2, "As 4s": 0.017, "As 4p": 0.3}}, "structure": {"cell": {"a": 4.16, "b": 4.307, "c": 12.764}, "sites": [["Eu", "1a", 0, 0, 0], ["Eu", "2r", 0, 0.5, 0.2987], ["Pd", "1c", 0, 0, 0.5], ["Pd", "1h", 0.5, 0.5, 0.5], ["Pd", "2s", 0.5, 0, 0.1898], ["As", "2s", 0.5, 0, 0.3828], ["As", "2t", 0.5, 0.5, 0.0997]], "relaxed_in": "r²SCAN", "starting_structure": "a calculated one from the Materials Project"}, "ground_state": {"method": "r²SCAN", "program": "our DFT code", "energy_above_hull_meV_per_atom": 0, "magnetic_order": "antiferromagnetic"}, "notes_on_the_results": {"notes": ["Part of Eu 5d lies far down, among the s bands, which pull its lower mark down to −10.5 eV, and can pull its centre too, which comes out at −3.40 eV, so neither is given as a value.", "Within 1.5 eV of the Fermi level the density of states, per eV and atom and averaged over about 0.1 eV, is highest (7.01) at −0.25 eV. It stays above half of that from −0.38 to −0.12 eV. Within 1.5 eV of the Fermi level it is lowest (0.26) at +0.40 eV."]}, "run_times": {"this_property": ["Our DFT code, r²SCAN single point with density of states (22 atoms, 200 k-points, 1,215-point k-mesh for the density of states, spin-polarised): 3.0 min on 16 vCPUs (AMD EPYC)."]}}